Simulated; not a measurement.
{"defect": "a vacancy of O", "passivant": "H", "place": "0.4 Å into the amorphous SiO₂ from interface 1, strained Si₀.₇₅Ge₀.₂₅(001) under SiO₂", "stack": "SiO₂ on strained Si₀.₇₅Ge₀.₂₅(001)", "series": ["the passivants of one O vacancy (at O203, a vacancy of O) in a stack of SiO₂ on strained Si₀.₇₅Ge₀.₂₅(001), by the passivant", "H at the O vacancy of amorphous SiO₂ in a stack of SiO₂ on strained Si₀.₇₅Ge₀.₂₅(001), by its depth at interface 1, strained Si₀.₇₅Ge₀.₂₅(001) under SiO₂", "H, at the vacancy that O203 leaves in a stack of SiO₂ on Si(001) (model 3), and in stacks of the same bonding, by the channel's share of Ge"], "model": "The clean cell has 208 atoms and is 10.9 × 10.9 Å in the plane. It repeats 18 Å of Si₀.₇₅Ge₀.₂₅ and 12 Å of amorphous SiO₂, with no vacuum. In the plane the Si₀.₇₅Ge₀.₂₅ has r²SCAN's lattice constant of Si (a = 5.444 Å). The alloy is ordered, but its atoms that bond to the film's anions are all Si, and so are those that bear H. Its band edges are those of a 16-atom cell of another order, which in r²SCAN lay within 0.06 eV (about 10% of the gap) of the mean of six random 64-atom ones. The film is one small, fully bonded network of about 2.2 g/cm³, which stands in for the glass. The channel's atoms with one, two and three bonds to O number 2, 5 and 2 at interface 1, and 2, 5 and 0 at interface 2. The cell has the bonds of a model of SiO₂ on Si(001). That is one of 48 networks that were annealed by switching bonds under a model of springs, with six H atoms on chosen sorts of site. The learned potential PET-MAD relaxed the lowest, and r²SCAN chose among eight for a low energy, a clean gap, a small field in the channel and a usual density. The cell was aged until 47 anneals and pushes with PET-MAD proposed nothing that r²SCAN put 0.01 eV lower. r²SCAN then relaxed its atoms and its period. A real interface has many local structures, and this is only one. The disorder of so small a cell leaves a built-in field of about 0.5 V/nm in the film, in HSE06, which shifts its levels with depth. The alloy's order has two planes of pure Si and two of half Ge in turn, which a trend with depth will follow. The three planes beside interface 2 have no Ge.", "method": "Plane-wave PAW DFT in our DFT code, with waves that fade out about a cutoff of 510 eV and end at 561, the one k-point (¼, ¼, ¼) and 0.01 eV of Gaussian smearing. The meta-GGA r²SCAN and the screened hybrid HSE06 each relaxed all the atoms, at a fixed lattice. The learned potential PET-MAD, which knows no charge, relaxed 46 starts of the bare defect and 50 with the passivant, and proposed their forms. Rough neutral single points, and then the relaxed states' orbitals, suggested which charges could be stable with the Fermi level between about -1.6 and 2.5 eV on HSE06's scale below. No charge past ±4 was tried, nor past ±2 in a cell that differs from the clean one only by an O atom or an added H. r²SCAN relaxed the likeliest forms, and any that were built by rule, with the charge +2, +1 or 0 when bare and +3, +1, 0 or −1 with the passivant. In each charge that the bare defect or the passivated one held, it also relaxed any new form among the lowest two that another learned potential found from those forms and 32 or more distortions. For the bare and the passivated defect that search had two rounds, whose starts and forms are counted together, repeats included. The second had more and other distortions, and handed up to twice as many forms to r²SCAN. HSE06 relaxed the lowest of them, and further starts. Each charge's lowest state was then solved again with a free spin and a search for lower electronic states. A charge counts only if it stays at the defect, and its periodic images are removed by this study's own solution of Komsa and Pasquarello's model for layered dielectrics. The single points are only of the charges that HSE06 holds. So small a cell can't show a shallow level. A layer's band edges are calculated apart, in the same functional on a k-mesh, and lined up by the potential at its inner atoms. They are the bulk material's, and lack a thin layer's confinement, though a monolayer's are those of the lone sheet. A crystal's have r²SCAN's shift from spin–orbit coupling, which nothing else has, and a glass's lie in the tails of its bands. No energy has vibrations or temperature.", "known_errors": "Against 10 measured activation energies of H₂'s reaction with dangling bonds and of the H's loss, with zero-point terms, HSE06 was 0.35 eV off on average (16% of their size). That missed our marks, but beat predicting no change between like cases. The others' mean misses were: HISS 0.36 eV (17%), r²SCAN 0.39 eV (18%). At the Si and Ge of a channel, its barriers counted from H₂ in the gas were on average 0.33 eV too low (21%), and its energies to free an H atom 0.48 eV too high (18%). Some of the measured barriers count from H₂ dissolved in the oxide, which could move that first error by 0.1 eV (6%) either way. Those are all in Si, SiGe, SiC or SiO₂, and no other material's, passivant's or step's energy was checked. r²SCAN's anharmonic X–H stretches were on average 2.6% from 12 measured ones, some of them on free surfaces. That failed our check, as it did no better between like cases than predicting no change. Against 10 measured levels of dangling bonds at Si and SiC under SiO₂, HSE06 was 0.58 eV off on average (28% of the gap). That failed our check, as it did no better between like cases than predicting no change. On Si its +1/0 levels were on average 0.31 eV too low (28%), and its 0/−1 levels 0.13 eV too high (12%). On SiC those of a C adatom over a second-layer C, which may not be the measured centre, were 2.01 eV too high (62%). Against 46 measured levels of main-group defects in bulk crystals, placed in the middle of such stacks' channels, HSE06 gave a value for 43, and was 0.13 eV off on average (7% of the gap). That missed our marks, but beat predicting no change between like cases. Against 24 measured levels of transition metals placed likewise, HSE06 was 0.18 eV off on average (13% of the gap). That passed our check. Against 9 measured levels in insulators, which are less surely assigned, HSE06 gave a value for 7, and was 0.54 eV off on average (8% of the insulator's calculated gap), mostly too low. That missed our marks, but beat predicting no change between like cases. Against 36 measured valence offsets at insulators, HSE06 was 0.73 eV off on average (36% of their size), mostly too low. That missed our marks, but beat predicting no change between like cases. HSE06's isotropic hyperfine couplings were a median of 22% from 9 measured ones. That missed our marks, but beat predicting no change between like cases. A 4×4 k-mesh moved r²SCAN's formation energies of seven defects by up to 0.03 eV (about 1%) in a stack on Si that is 12 Å wide, and a Si vacancy's by 0.18 eV (about 5%) in one of 11 Å. The search for forms had one round unless the method says two, and it can miss a lower one, above all in a glass. After one round, a harder search put some charge over 0.1 eV lower in r²SCAN in 18 of 70 random defects, by 0.55 eV on average (19% of those formation energies) and up to 1.3. After two, a third round did so in 8 of 50 others, by 0.47 eV on average (23% of those formation energies) and up to 1.0. A state with fewer than two unpaired electrons had our DFT code's light search for lower electronic states, and its standard one lowered none of 180 such states. In 139 defects, VASP's r²SCAN levels on the same structures differed by 0.02 eV on average (0.8% of the first layer's HSE06 gap). In 73 cases drawn at random, a wider search from another seed found a passivated form over 0.1 eV lower in r²SCAN for 21, by up to 3.44 eV (74% of its binding energy). In 69 cases, VASP's r²SCAN binding energy on the same structures differed by 0.03 eV on average (0.5%).", "notes": ["The lone interstitial: In HSE06's charge +1 it brings the new bond O182–H209. In HSE06's charge −1 it brings the new bond Si116–H209.", "At a level outside the gap of Si₀.₇₅Ge₀.₂₅, one of the two charges would in time give its carrier to those bands. It stays at the defect here, since this thin cell's gap is wider or its own atoms hold it.", "Bare: The defect may have further levels in its own layer's wider gap, since a charge whose orbital lies in the bands of Si₀.₇₅Ge₀.₂₅ can't be kept on it here.", "With the passivant: In charge −1 the atoms ended in different forms in HSE06 and r²SCAN, so part of their difference is one of structure.", "With the passivant: In HSE06's charge −1 the defect's rebonding has left Si84 short of a bond, about 5 Å away and 3.5 Å into the Si₀.₇₅Ge₀.₂₅ from interface 1, strained Si₀.₇₅Ge₀.₂₅(001) under SiO₂. A carrier on such an atom counts as staying at the defect, but the place given and the model of the images don't follow it there. ", "With the passivant: The defect may have further levels in its own layer's wider gap, since a charge whose orbital lies in the bands of Si₀.₇₅Ge₀.₂₅ can't be kept on it here.", "With the passivant: In charge 0 it lies 1.6 Å into the amorphous SiO₂ from interface 1, strained Si₀.₇₅Ge₀.₂₅(001) under SiO₂.", "Bare: In a separate study of the same states, a cell of twice the area moved HSE06's level +2/+1 by -0.16 eV (18% of the gap) and +1/0 by +0.18 eV (20% of the gap). So the levels aren't converged to better than that."], "conventions": "Edges, levels and orbitals count from each functional's own valence edge of Si₀.₇₅Ge₀.₂₅, where that layer comes nearest to the bare defect, though a lone interstitial inside that layer counts from the edge at its own place. A built-in field makes that edge vary with depth, which moves any energy that changes the charge. A binding energy is what it takes to remove the passivant, and a reaction energy is negative where passivation gives energy off. An energy at an edge or at mid-gap has the Fermi level there in Si₀.₇₅Ge₀.₂₅, and each defect in its lowest held charge. Atoms keep their numbers in the clean stack, added ones follow those, and z runs across the layers. Each near atom is at its periodic image nearest the defect, so a bond may cross the cell's edge. An IAO charge is an atom's charge in our DFT code's intrinsic atomic orbitals.", "band_edges_eV": {"HSE06": {"Si₀.₇₅Ge₀.₂₅": {"valence": 0.0, "conduction": 0.91}, "amorphous SiO₂": {"valence": -3.77, "conduction": 3.7}}, "HISS": {"Si₀.₇₅Ge₀.₂₅": {"valence": 0.0, "conduction": 1.17}, "amorphous SiO₂": {"valence": -4.29, "conduction": 4.25}}, "TASK": {"Si₀.₇₅Ge₀.₂₅": {"valence": 0.0, "conduction": 0.84}, "amorphous SiO₂": {"valence": -3.59, "conduction": 4.9}}, "r²SCAN": {"Si₀.₇₅Ge₀.₂₅": {"valence": 0.0, "conduction": 0.57}, "amorphous SiO₂": {"valence": -3.17, "conduction": 3.19}}, "G₀W₀ from HSE06, in the bulk crystal, on HSE06's scale, with no like correction to the defect's levels": {"known_error": "G₀W₀'s edges aren't shown to be better than the hybrids'. It has no vertex terms or vibrations, its gap of Si is 1.41 eV, or 26% over the 1.12 measured at room temperature, and a start from r²SCAN made seven crystals' gaps 6 to 15% narrower.", "Si₀.₇₅Ge₀.₂₅": {"valence": -0.55, "conduction": 0.63}}}, "binding_energy_eV": {"against a free H atom": {"with both in charge +1": {"HSE06": 4.53, "HISS": 4.58, "r²SCAN": 4.58}, "with both in charge 0": {"HSE06": 1.38, "HISS": 1.49, "r²SCAN": 1.6}, "at the valence edge": {"HSE06": 1.77, "HISS": 1.98, "r²SCAN": 1.68}, "at mid-gap": {"HSE06": 1.38, "HISS": 1.49, "r²SCAN": 1.6}, "at the conduction edge": {"HSE06": 1.38, "HISS": 1.49, "r²SCAN": 1.6}}, "against interstitial H, as found at one place 5.4 Å into the amorphous SiO₂": {"at the valence edge, where HSE06 gives that the charge +1": {"HSE06": 0.96, "r²SCAN": 1.11}, "at mid-gap, where HSE06 gives that the charge +1": {"HSE06": 1.03, "r²SCAN": 1.14}, "at the conduction edge, where HSE06 gives that the charge −1": {"HSE06": 0.72, "r²SCAN": 0.85}}}, "reaction_energy_at_mid-gap_eV": {"exchanging atoms with H₂ molecules": {"HSE06": 0.88, "HISS": 0.77, "r²SCAN": 0.73}}, "effect on the gap of Si₀.₇₅Ge₀.₂₅": {"bare, it is neutral across the gap; with the passivant, it has a deep level in the gap": ["HSE06", "HISS", "TASK", "r²SCAN"]}, "lowest_held_charges_as_the_Fermi_level_rises_through_that_gap": {"bare": {"HSE06": ["0"], "HISS": ["0"], "TASK": ["0"], "r²SCAN": ["0"]}, "passivated": {"HSE06": ["+1", "0"], "HISS": ["+1", "0"], "TASK": ["+1", "0"], "r²SCAN": ["+1", "0"]}}, "charge_transition_levels_eV": {"bare": {"+2/0": {"HSE06": -1.4, "HISS": -1.27, "TASK": -1.77, "r²SCAN": -1.59}}, "passivated": {"+1/0": {"HSE06": 0.39, "HISS": 0.49, "TASK": 0.11, "r²SCAN": 0.08}, "0/−1": {"HSE06": 0.94, "HISS": 1.28, "TASK": 1.09, "r²SCAN": 0.69}}}, "agreement_of_the_functionals": {"spread_of_the_binding_energy_at_mid-gap": "0.22 eV, or 16% of HSE06's binding energy", "all_give_the_reaction_with_the_elements_one_sign": true}, "bare_at_mid-gap_in_HSE06": [{"charge": "0", "net_spin_moment_mu_B": 0, "atoms": [{"atom": "Si123", "bonds_angstrom": {"O188": 1.621, "O171": 1.633, "O152": 1.646, "Ge95": 2.409}, "bond_angles_degrees": [101.0, 104.9, 106.2, 112.5, 116.0, 116.4], "iao_charge": 1.49, "iao_charge_in_the_clean_stack": 1.83}, {"atom": "Si98", "bonds_angstrom": {"O208": 1.663, "Ge95": 2.295, "Si90": 2.349, "Si84": 2.387}, "bond_angles_degrees": [99.7, 105.7, 108.3, 113.8, 114.4, 114.5], "iao_charge": 0.56, "iao_charge_in_the_clean_stack": 1.08}, {"atom": "Si84", "bonds_angstrom": {"Si92": 2.33, "Si76": 2.333, "Si79": 2.372, "Si98": 2.387}, "bond_angles_degrees": [93.2, 97.6, 103.2, 109.4, 112.6, 139.4], "iao_charge": -0.09, "iao_charge_in_the_clean_stack": 0.02}, {"atom": "Ge95", "bonds_angstrom": {"Si98": 2.295, "Si123": 2.409, "Ge103": 2.45, "Si85": 2.474}, "bond_angles_degrees": [93.4, 97.7, 109.2, 117.3, 119.7, 120.5], "iao_charge": -0.21, "iao_charge_in_the_clean_stack": -0.18}], "distances_across_the_defect_angstrom": {"Si123–Si98": 4.02}, "new_bonds_angstrom": {"Si84–Si98": 2.39, "Ge95–Si123": 2.41}, "broken_bonds_angstrom": {"Si84–Ge95": 3.8}, "largest_move_of_a_host_atom_angstrom": {"within 5 Å": 1.44, "beyond": 0.37}, "included_correction_for_periodic_images_eV": 0.0}], "passivated_in_HSE06": [{"charge": "+1", "net_spin_moment_mu_B": 0, "atoms": [{"atom": "H209", "bonds_angstrom": {"Si123": 1.566, "Si98": 1.836}, "bond_angles_degrees": [169.8], "iao_charge": -0.24}, {"atom": "Si123", "bonds_angstrom": {"H209": 1.566, "O188": 1.581, "O171": 1.599, "O152": 1.606}, "bond_angles_degrees": [101.6, 105.3, 108.6, 112.6, 113.1, 114.4], "iao_charge": 1.71, "iao_charge_in_the_clean_stack": 1.83}, {"atom": "Si98", "bonds_angstrom": {"O208": 1.625, "H209": 1.836, "Ge95": 2.285, "Si90": 2.306}, "bond_angles_degrees": [92.8, 105.4, 105.7, 107.0, 116.1, 126.2], "iao_charge": 0.82, "iao_charge_in_the_clean_stack": 1.08}], "distances_across_the_defect_angstrom": {"Si123–Si98": 3.39}, "new_bonds_angstrom": {"Si98–H209": 1.84, "Si123–H209": 1.57}, "largest_move_of_a_host_atom_angstrom": {"within 5 Å": 0.35, "beyond": 0.16}, "localised_orbitals": [{"eV": 0.89, "spin": "both", "filling": 0.0, "share_on_the_near_atoms": 0.58, "largest_shares": {"Si98": 0.19, "H209": 0.1, "Si90": 0.06, "Ge95": 0.05}}], "included_correction_for_periodic_images_eV": 0.06}, {"charge": "0", "net_spin_moment_mu_B": 1, "atoms": [{"atom": "H209", "bonds_angstrom": {"Si123": 1.454}, "iao_charge": -0.19}, {"atom": "Si123", "bonds_angstrom": {"H209": 1.454, "O171": 1.622, "O152": 1.622, "O188": 1.628}, "bond_angles_degrees": [107.5, 107.6, 107.9, 110.9, 111.0, 111.9], "iao_charge": 1.56, "iao_charge_in_the_clean_stack": 1.83}, {"atom": "Si98", "bonds_angstrom": {"O208": 1.655, "Si90": 2.295, "Ge95": 2.316}, "bond_angles_degrees": [104.7, 110.1, 115.4], "iao_charge": 0.56, "iao_charge_in_the_clean_stack": 1.08}], "distances_across_the_defect_angstrom": {"Si123–Si98": 4.05}, "new_bonds_angstrom": {"Si123–H209": 1.45}, "largest_move_of_a_host_atom_angstrom": {"within 5 Å": 0.9, "beyond": 0.19}, "hirshfeld_spins": {"Si98": 0.55}, "hyperfine_couplings_MHz": [{"atom": "Si98", "isotope": "Si-29", "isotropic": -502.4, "principal_values": [-631.6, -439.5, -436.1]}, {"atom": "O208", "isotope": "O-17", "isotropic": -36.0, "principal_values": [-49.7, -29.5, -28.8]}, {"atom": "Si84", "isotope": "Si-29", "isotropic": -32.1, "principal_values": [-39.9, -28.9, -27.3]}, {"atom": "Si90", "isotope": "Si-29", "isotropic": -15.4, "principal_values": [-29.8, -9.7, -6.6]}], "localised_orbitals": [{"eV": -0.26, "spin": "up", "filling": 1.0, "share_on_the_near_atoms": 0.57, "largest_shares": {"Si98": 0.34, "Ge95": 0.08, "Si90": 0.06, "Si84": 0.05}}], "included_correction_for_periodic_images_eV": 0.0, "near_atoms_angstrom": {"Si123": [0.58, -0.17, 0.1], "O188": [-0.95, 0.05, 0.6], "O171": [0.55, -1.27, -1.09], "O152": [1.24, 1.23, -0.39], "H209": [1.35, -0.66, 1.23], "Si127": [-1.76, -0.87, 1.67], "O158": [-1.11, -0.68, 3.14], "O193": [0.6, 1.34, 3.2], "Si98": [-2.21, 1.23, -2.48], "H109": [3.27, 0.69, -1.28], "O173": [2.94, -2.29, 1.08], "O169": [0.66, -3.42, 2.0], "Si132": [-0.17, 0.22, 4.1], "Ge95": [-0.57, 2.36, -3.67], "Si122": [2.22, -3.17, 2.24], "O208": [-3.37, 2.29, -1.96], "O108": [-4.07, -0.7, -2.17], "Si90": [-3.36, -0.36, -3.66], "O149": [2.39, -2.43, 3.66]}}, {"charge": "−1", "net_spin_moment_mu_B": 0, "atoms": [{"atom": "H209", "bonds_angstrom": {"Si98": 1.475}, "iao_charge": -0.13}, {"atom": "Si123", "bonds_angstrom": {"O188": 1.639, "O171": 1.641, "O152": 1.656, "Ge95": 2.457}, "bond_angles_degrees": [101.6, 102.8, 104.2, 112.1, 117.8, 118.7], "iao_charge": 1.42, "iao_charge_in_the_clean_stack": 1.83}, {"atom": "Si98", "bonds_angstrom": {"H209": 1.475, "O208": 1.636, "Ge95": 2.302, "Si90": 2.305}, "bond_angles_degrees": [98.6, 100.4, 102.9, 109.5, 118.4, 121.9], "iao_charge": 0.69, "iao_charge_in_the_clean_stack": 1.08}, {"atom": "Si84", "bonds_angstrom": {"Si79": 2.332, "Si92": 2.35, "Si76": 2.352}, "bond_angles_degrees": [96.9, 99.8, 103.6], "iao_charge": -0.31, "iao_charge_in_the_clean_stack": 0.02}, {"atom": "Ge95", "bonds_angstrom": {"Si98": 2.302, "Ge103": 2.433, "Si123": 2.457, "Si85": 2.463}, "bond_angles_degrees": [91.5, 95.8, 109.8, 116.1, 119.3, 120.5], "iao_charge": -0.23, "iao_charge_in_the_clean_stack": -0.18}], "distances_across_the_defect_angstrom": {"Si123–Si98": 3.41}, "new_bonds_angstrom": {"Ge95–Si123": 2.46, "Si98–H209": 1.48}, "broken_bonds_angstrom": {"Si84–Ge95": 3.47}, "largest_move_of_a_host_atom_angstrom": {"within 5 Å": 1.42, "beyond": 0.4}, "included_correction_for_periodic_images_eV": -0.02}], "hydrogen's_vibrations_in_r²SCAN": {"charge": "0", "stretches_with_only_that_bond's_atoms_moving_per_cm": [{"bond": "Si123–H209", "length_angstrom": 1.456, "with_H": {"harmonic": 2372, "anharmonic_fundamental": 2310}, "with_D": {"harmonic": 1707, "anharmonic_fundamental": 1674}}], "harmonic_modes_of_its_H_with_all_other_atoms_held_per_cm": [841, 887, 2337], "their_zero_point_energy_eV": {"H": 0.252, "D": 0.178}}, "higher_forms_with_the_passivant": {"charge +1": {"HSE06": [{"eV_higher": 0.1, "net_spin_moment_mu_B": 0, "new_bonds_angstrom": {"Si123–H209": 1.45}}], "r²SCAN": [{"eV_higher": 0.1, "net_spin_moment_mu_B": 0, "new_bonds_angstrom": {"Si123–H209": 1.45}}, {"eV_higher": 0.26, "net_spin_moment_mu_B": 0, "new_bonds_angstrom": {"Si84–Si98": 2.38, "Ge95–Si123": 2.41, "O108–H209": 0.98}, "broken_bonds_angstrom": {"Si84–Ge95": 3.82}}, {"eV_higher": 0.29, "net_spin_moment_mu_B": 0, "new_bonds_angstrom": {"Si84–Si98": 2.36, "Ge95–Si123": 2.41, "O208–H209": 0.98}, "broken_bonds_angstrom": {"Si84–Ge95": 3.86}}, {"eV_higher": 0.4, "net_spin_moment_mu_B": 0, "new_bonds_angstrom": {"Si90–Ge95": 2.47, "Si98–Ge103": 2.46, "Si98–H209": 1.78, "Si123–H209": 1.57}, "broken_bonds_angstrom": {"Si90–Si98": 3.76, "Ge95–Ge103": 4.02}}, {"eV_higher": 0.47, "net_spin_moment_mu_B": 0, "new_bonds_angstrom": {"Si98–Si123": 2.45, "O208–H209": 0.99}}, {"eV_higher": 0.52, "net_spin_moment_mu_B": 0, "new_bonds_angstrom": {"Si84–Si98": 2.4, "Ge95–Si123": 2.41, "O171–H209": 1.01}, "broken_bonds_angstrom": {"Si84–Ge95": 3.78}}, {"eV_higher": 0.81, "net_spin_moment_mu_B": 0, "new_bonds_angstrom": {"Si84–Si98": 2.38, "Ge95–Si123": 2.38, "O188–H209": 0.97}, "broken_bonds_angstrom": {"Si84–Ge95": 3.73}}, {"eV_higher": 0.92, "net_spin_moment_mu_B": 0, "new_bonds_angstrom": {"Si98–Si123": 2.47, "O188–H209": 1.0}}, {"eV_higher": 0.97, "net_spin_moment_mu_B": 0, "new_bonds_angstrom": {"Ge95–H209": 1.61, "Si98–Si123": 2.49, "Si98–H209": 1.55}, "broken_bonds_angstrom": {"Ge95–Si98": 3.0}}]}, "charge 0": {"r²SCAN": [{"eV_higher": 0.22, "net_spin_moment_mu_B": 1, "new_bonds_angstrom": {"Si123–H209": 1.46}}, {"eV_higher": 0.47, "net_spin_moment_mu_B": 1, "new_bonds_angstrom": {"Si98–H209": 1.47}}, {"eV_higher": 0.54, "net_spin_moment_mu_B": 1, "new_bonds_angstrom": {"Si98–H209": 1.48}}, {"eV_higher": 0.65, "net_spin_moment_mu_B": 1, "new_bonds_angstrom": {"Ge95–Si123": 2.47, "Si98–H209": 1.47}, "broken_bonds_angstrom": {"Si84–Ge95": 3.77}}]}, "charge −1": {"r²SCAN": [{"eV_higher": 0.12, "net_spin_moment_mu_B": 0, "new_bonds_angstrom": {"Ge95–Si123": 2.46, "Si98–H209": 1.48}, "broken_bonds_angstrom": {"Si84–Ge95": 3.51}}, {"eV_higher": 0.18, "net_spin_moment_mu_B": 0, "new_bonds_angstrom": {"Si98–Si123": 2.54, "Si123–H209": 1.56}}, {"eV_higher": 0.33, "net_spin_moment_mu_B": 0, "new_bonds_angstrom": {"Si84–Si98": 2.44, "Si123–H209": 1.47}}, {"eV_higher": 0.38, "net_spin_moment_mu_B": 0, "new_bonds_angstrom": {"Si98–Si123": 2.51, "Si98–H209": 1.5}}]}}, "charges_tried_and_not_held_with_the_passivant": {"r²SCAN": {"+3": "a hole lay in the stack's own filled states, wholly or in part"}}, "run_times": ["r²SCAN relaxation in our DFT code, 41 runs (207 to 209 atoms): 37 to 636 s each on 16 vCPUs (AMD EPYC, Intel Xeon, Intel Xeon 6975P-C, Intel Xeon Platinum 8488C).", "search of the defect's forms with the learned potential PET-MAD, 7 runs (207 to 209 atoms): 144 to 643 s each on 16 vCPUs (AMD EPYC, Intel Xeon).", "r²SCAN single point with a search for lower states in our DFT code, 8 runs (207 to 209 atoms): 97 to 253 s each on 16 vCPUs (AMD EPYC, Intel Xeon).", "r²SCAN rough single points on the proposed forms in our DFT code, 14 runs (207 to 209 atoms): 25 to 170 s each on 16 vCPUs (AMD EPYC, AMD EPYC 9755, Intel Xeon, Intel Xeon 6975P-C, Intel Xeon Platinum 8259CL).", "relaxations with a learned potential, and not DFT, 21 runs (207 to 209 atoms): 6 to 17 s each on one shared H100.", "HSE06 relaxation in our DFT code, 7 runs (207 to 208 atoms): 221 to 856 s each on 16 vCPUs (AMD EPYC, Intel Xeon, Intel Xeon Platinum 8488C).", "HSE06 single point with a search for lower states in our DFT code, 4 runs (208 atoms): 31 to 45 s each on one H100.", "HSE06 single point with a search for lower states in our DFT code, 3 runs (207 atoms): 460 to 658 s each on 32 vCPUs (AMD EPYC).", "HISS single point with a search for lower states in our DFT code, 3 runs (207 atoms): 461 to 783 s each on 32 vCPUs (AMD EPYC, Intel Xeon).", "HISS single point with a search for lower states in our DFT code (208 atoms): 58 s on one H200.", "TASK single point with a search for lower states in our DFT code, 4 runs (207 to 208 atoms): 91 to 276 s each on 16 vCPUs (AMD EPYC, Intel Xeon, Intel Xeon 6975P-C).", "r²SCAN relaxation in our DFT code, 41 runs (208 atoms): 10 to 29 s each on one H100.", "r²SCAN single point with a search for lower states in our DFT code, 3 runs (208 atoms): 11 to 21 s each on one H100.", "HSE06 relaxation in our DFT code, 5 runs (208 atoms): 14 to 24 s each on one H100.", "HISS single point with a search for lower states in our DFT code, 3 runs (208 atoms): 44 to 78 s each on one H100.", "TASK single point with a search for lower states in our DFT code, 3 runs (208 atoms): 12 to 15 s each on one H100.", "r²SCAN displacements of hydrogen in our DFT code (208 atoms): 942 s on 16 vCPUs (AMD EPYC 9755).", "HSE06 relaxation in our DFT code, 4 runs (209 atoms): 12 to 27 s each on one H200.", "HSE06 single point with a search for lower states in our DFT code, 3 runs (209 atoms): 30 to 31 s each on one H200."]}